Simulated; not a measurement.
{"formula": "Cd4Te3Se", "space_group": "P-43m", "property": "barrier to an ion's migration", "of": {"ion": "Se", "charge": -2, "mechanism": "vacancy", "path": "the easiest"}, "method": {"name": "r²SCAN+rVV10 in a supercell, on paths from nudged elastic bands in the learned potential PET-OMat", "program": "The DFT code, with UPET 0.3.1 and ASE 3.30 for the paths", "known_error": "For doubly charged ions in crystals without moments we have compared only four barriers with measurements, which plain r²SCAN missed by 0.1 to 0.3 eV, three of them too low."}, "notes": ["Within one search, any second potential only recalculates the energies, with no atom moved, and its figures aren't given here.", "The values leave out spin–orbit coupling.", "The remaining notes are on the crystal's structure and ground state.", "Without spin–orbit coupling, a narrow gap in r²SCAN+rVV10 of a compound of Sb, Te, Hg or Tl can be too wide as well as too narrow.", "With spin–orbit coupling a gap in r²SCAN+rVV10 is usually too narrow, so it needn't be nearer the real one than the gap without."], "caution": "Some of these results are doubtful; see the notes after them.", "structure": {"cell": {"a": 6.414}, "sites": [["Cd", "4e", 0.2409, 0.2409, 0.2409], ["Te", "3c", 0, 0.5, 0.5], ["Se", "1a", 0, 0, 0]], "relaxed_in": "r²SCAN+rVV10", "starting_structure": "an ordered model of a disordered alloy, made by putting other elements into a structure from the Materials Project or the Crystallography Open Database and relaxing it with the learned potential PET-OMat"}, "values": {"barrier_eV": null}, "ground_state": {"method": "r²SCAN+rVV10", "program": "dft", "energy_above_hull_meV_per_atom": 11, "magnetic_order": "none"}, "notes_on_the_results": {"notes": ["No barrier is given, since with the charge of Se as a simple ion, the vacancy's supercell has no gap left, so either that isn't its charge or the supercell is too small.", "The search ran in the learned potential PET-OMat, in a supercell of 64 atoms that repeats every 12.8 Å, with the crystal's lattice held. The vacancy is made by removing Se²⁻, against a uniform background charge.", "Energies are counted from the vacancy's lowest form, and the potential's values, in the same supercell, are in brackets. Those come from structures that the potential relaxed and DFT didn't. The hop calculated in r²SCAN+rVV10 is one of 6.41 Å along ⟨100⟩, with its saddle at 2.04 eV (2.39).", "The potential's own energies, on structures that it relaxed and DFT didn't, give 2.39 eV in this supercell. Taken as they stand, DFT's give a path in all three directions at 2.04 eV. That figure fails a check, so it may be far off, and doesn't count as a value."]}, "run_times": {"this_property": ["The learned potential PET-MAD, relaxations and nudged elastic bands for a vacancy's hops (63 atoms, at least 1 path, minima and saddles relaxed again with 255 atoms): 3.7 min on 16 vCPUs (Intel Xeon).", "The learned potential PET-OMat, relaxations and nudged elastic bands for a vacancy's hops (63 atoms, at least 2 paths, minima and saddles relaxed again with 255 atoms): 5.4 min on 16 vCPUs (Intel Xeon).", "The learned potential PET-OMat, finite-difference Hessian to precondition DFT's steps, 2 runs (63 atoms): 35 to 37 s each on 4 vCPUs (Intel Xeon).", "r²SCAN+rVV10 single point, 9 runs (63 atoms, 1 k-point, charged cell): 14 to 27 s each on 16 vCPUs (AMD EPYC), summing to 3.0 min.", "Together these used 3.3 vCPU-hours."]}}